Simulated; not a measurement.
{"formula": "In7SnBi5", "space_group": "Cm", "property": "electric field gradients and quadrupole couplings", "method": {"name": "r²SCAN+rVV10", "program": "dft", "known_error": "In our tests on 74 crystals, 83 quadrupole couplings of various elements lay typically 10% from the measured ones, and within 25% four times in five, though small ones can be far off."}, "notes": ["The gradients are for atoms at rest. Vzz is the tensor's principal value of largest size. A coupling is the size of eQVzz/h, for the isotope's tabulated quadrupole moment Q (Stone, IAEA, INDC(NDS)-0833, 2021, and for Bi arXiv:2503.19488). A site's number counts its element's sites in the structure's order. The gradients are calculated with harder PAW data than usual, which can change the gradients at elements other than Bi by about a tenth.", "Spin–orbit coupling is left out, which can move the gradients at and beside In, Sn and Bi. In our tests it moved some heavy elements' by next to nothing, and Bi's in Bi₂Se₃ by over half."], "caution": "Some of these results are doubtful; see the notes after them.", "values": {"sites": {"In1": {"Vzz_1e21_V_per_m2": 14.8, "asymmetry": 0.19, "isotope": "115In", "quadrupole_coupling_size_MHz": 277, "highest_NQR_line_MHz": 46.1}, "In2": {"Vzz_1e21_V_per_m2": 6.84, "asymmetry": 0.63, "isotope": "115In", "quadrupole_coupling_size_MHz": 128, "highest_NQR_line_MHz": 20.6}, "In3": {"Vzz_1e21_V_per_m2": -8.98, "asymmetry": 0.34, "isotope": "115In", "quadrupole_coupling_size_MHz": 168, "highest_NQR_line_MHz": 27.7}, "In4": {"Vzz_1e21_V_per_m2": -4.16, "asymmetry": 0.68, "isotope": "115In", "quadrupole_coupling_size_MHz": 77.7, "highest_NQR_line_MHz": 12.4}, "In5": {"Vzz_1e21_V_per_m2": 2.96, "asymmetry": 0.54, "isotope": "115In", "quadrupole_coupling_size_MHz": 55.3, "highest_NQR_line_MHz": 8.99}, "Sn": {"Vzz_1e21_V_per_m2": -1.71, "asymmetry": 0.5}, "Bi1": {"Vzz_1e21_V_per_m2": -25.2, "asymmetry": 0.52, "Vzz_axis": "towards a neighbouring Sn", "isotope": "209Bi", "quadrupole_coupling_size_MHz": 257, "highest_NQR_line_MHz": 41.9}, "Bi2": {"Vzz_1e21_V_per_m2": -19.2, "asymmetry": 0.7, "Vzz_axis": "at 49° to its shortest bond (to In)", "isotope": "209Bi", "quadrupole_coupling_size_MHz": 196, "highest_NQR_line_MHz": 31.3}, "Bi3": {"Vzz_1e21_V_per_m2": 31.8, "asymmetry": 0.26, "Vzz_axis": "towards a neighbouring Bi", "isotope": "209Bi", "quadrupole_coupling_size_MHz": 324, "highest_NQR_line_MHz": 53.8}}}, "structure": {"cell": {"a": 13.604, "b": 12.208, "c": 4.67, "beta": 96.76}, "sites": [["In", "2a", 0, 0, 0], ["In", "2a", 0.13, 0, 0.5405], ["In", "2a", 0.4145, 0, 0.8277], ["In", "4b", 0.1743, 0.2317, 0.7591], ["In", "4b", 0.2924, 0.1244, 0.2554], ["Sn", "2a", 0.7912, 0, 0.1758], ["Bi", "2a", 0.6176, 0, 0.5822], ["Bi", "4b", 0.0273, 0.2978, 0.2099], ["Bi", "4b", 0.3776, 0.3244, 0.6013]], "relaxed_in": "r²SCAN+rVV10", "starting_structure": "a calculated one from the Alexandria database"}, "ground_state": {"method": "r²SCAN+rVV10", "program": "dft", "energy_above_hull_meV_per_atom": 91, "magnetic_order": "none"}, "notes_on_the_results": {"notes": ["At Bi2, a coarser mesh of k-points changes the gradient by 9%.", "At Bi3, a coarser mesh of k-points changes the gradient by 5%.", "By Löwdin's projections, Bi1's p orbital along the axis of Vzz holds 1.07 electrons, and the two across it 0.97 each on average; Bi2's p orbital along the axis of Vzz holds 1.07 electrons, and the two across it 1.00 each on average; Bi3's p orbital along the axis of Vzz holds 0.95 electrons, and the two across it 1.06 each on average. These counts move charge from anions to cations, so they compare only between sites with like neighbours, and to about 0.03 electron. In our tests an imbalance of under 0.2 electron followed the gradient poorly.", "At In1, In2, In3, In4, In5 and Sn, a coarser mesh of k-points may change the gradient by up to a quarter, or by 0.04 × 10²¹ V/m² where it is small.", "The remaining notes are on the crystal's structure and ground state.", "The crystal's relaxation moved far from the starting structure."]}, "run_times": {"this_property": ["r²SCAN+rVV10 single point with electric field gradients, 2 runs (13 atoms, 800 eV cutoff): 2.1 min (528 k-points) and 2.1 min (216 k-points) on 16 vCPUs.", "r²SCAN+rVV10 single point (13 atoms, 252 k-points): 32 s on 16 vCPUs (AMD EPYC).", "Together these used 77 vCPU-minutes."]}}